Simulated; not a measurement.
{"material": "amorphous SiO₂/largely crystalline HfO₂ with an oxide layer of 75% Lu and 25% Sn", "family": "dipole layers between amorphous silica and largely crystalline hafnia", "design": {"dopant": "Sn", "codopant": "Lu", "share": 75}, "added_cations_1e14_per_cm2": {"Lu": 5.44, "Sn": 1.81}, "method": "Learned potentials made this structure. NEP89 quenched the two films, and PET-MAD relaxed them, and then, with every mass set to 25 u, melted the middle of the stack at 5000 K, held it at 3200 K for 4.5 ps, cooled it to 1400 K in 9 ps and then to 100 K, and relaxed it. r²SCAN at 500 eV (PAW, Γ point, dipole correction) then relaxed it for up to 12 steps, towards 0.12 eV/Å. Atoms tagged 0 stayed where the potentials put them, and those tagged 2 moved as one body. The undoped stacks' and crystalline oxides' values were calculated beforehand in the DFT code, with the same PAW files. A threshold shift is the vacuum step of a blank, which is the same stack with a layer of HfO₂, less this stack's.", "check_against_measurements": "This method missed its check: for six elements, differences between mean shifts were 0.32 V off, where 0.25 was allowed and predicting no change gives 0.44. That supports a large change's direction, and not its size. The other quantities are unchecked. No measured shift was compared for Lu. No measured shift was compared for Sn.", "limits": "There is no silicon channel, gate metal or fixed charge, and the layer was put at the interface by hand. The potentials have no explicit long-range electrostatics. PET-MAD's energies favour large dipoles more than r²SCAN's do, so it probably exaggerates differences between layers. The slab's free faces can set its gap. The melt's height is fixed by an assumed volume for each oxide, which the added thickness mostly repeats.", "note": "This is one small glass. Its step scatters from glass to glass by 0.6 to 1.2 V, depending on the layer, so only the mean of many is a prediction. A state's shares are as the DFT code divides it among the atoms, and another division would give other shares.", "zero_of_the_shifts": "The blank only adds HfO₂ to HfO₂, which should shift nothing, yet its vacuum step lies 0.26 ± 0.05 V from that of the stack with no layer, for an unknown cause. So the zero of these shifts is unsure by about that much, and those from the blank were mostly more negative than the measured ones.", "threshold_shift_of_all_cells_V": {"mean": -0.332, "standard_error": 0.072, "cells": 120, "mean_from_the_stack_with_no_layer": -0.061}, "r2SCAN": {"vacuum_step_hafnia_less_silica_eV": 0.695, "slab_gap_eV": 2.846, "highest_filled_state_shares": {"O": 0.95, "Si": 0.0, "Hf": 0.05, "Lu": 0.0, "Sn": 0.0}, "lowest_empty_state_shares": {"O": 0.58, "Si": 0.15, "Hf": 0.09, "Lu": 0.05, "Sn": 0.13}, "threshold_shift_V": -1.579, "largest_force_left_eV_per_angstrom": 0.622, "dopants": {"Lu": {"effective_coordination_number": 5.03, "oxygen_bond_angstrom": 2.185, "share_of_its_oxygens_on_Si": 0.38, "share_of_its_oxygens_on_Hf": 0.54}, "Sn": {"effective_coordination_number": 3.97, "oxygen_bond_angstrom": 1.962, "share_of_its_oxygens_on_Si": 0.12, "share_of_its_oxygens_on_Hf": 0.5}}, "Si_O_Si_bridges": 43, "oxygens_on_one_Si": 9, "O_O_bonds": 0}, "structure_from_the_learned_potentials": {"cell_angstrom": [10.5, 10.5, 29.0], "elements": "O Si O O O O Si O O O Si O O Si O O Si Si Si O O Si O O O Si Si O Si O O O Si O O Si Si O O Si O Si O Si O O O O Si Si O O Si O O Si O O Si O O O O O O O Si O O O Si O O O Hf O O O O O Hf O O Hf O O Hf O O O Hf O O O Hf O O O Hf O Hf O O O O O O O O O O O Hf O O Hf Hf Hf O O Hf O O Hf Hf Hf Hf Hf Hf Hf O O O Hf Hf Hf O O O O O O Hf O O Lu Lu O Lu O O Sn O O Sn O O Lu O Lu Lu O O O O", "tags": "010010001011001101110100101100110100100110001000000100100001011101101111112212221112112212212112212111222112122222112122222121222111111121111212111111111111111111111", "positions_angstrom": [[7.891, 5.193, 6.307], [9.315, 1.79, 10.299], [6.822, 0.282, 8.037], [1.609, 0.13, 7.988], [1.856, 1.583, 10.258], [0.536, 1.276, 5.866], [8.693, 3.921, 6.972], [8.406, 7.182, 8.009], [3.11, 9.229, 11.796], [0.491, 7.145, 7.901], [8.849, 4.676, 10.08], [7.781, 1.76, 9.85], [2.058, 3.404, 5.357], [9.74, 7.282, 8.947], [9.759, 6.054, 10.096], [6.406, 7.069, 11.713], [4.563, 2.6, 8.246], [1.89, 8.718, 12.817], [3.516, 2.527, 16.273], [7.376, 4.915, 10.622], [5.439, 8.671, 7.74], [9.667, 9.374, 11.261], [3.94, 5.146, 5.219], [1.858, 6.798, 5.628], [2.087, 7.126, 12.963], [4.308, 0.776, 5.917], [5.99, 5.588, 11.185], [0.518, 8.937, 11.913], [6.03, 9.64, 8.891], [7.02, 7.79, 5.834], [6.991, 8.867, 9.909], [4.022, 1.187, 11.776], [7.302, 1.797, 8.303], [9.714, 8.713, 9.751], [4.41, 7.724, 5.473], [0.564, 7.515, 6.305], [6.841, 8.592, 11.51], [9.622, 7.086, 5.677], [4.414, 2.258, 5.169], [3.139, 2.334, 11.02], [1.286, 0.84, 17.947], [1.221, 1.483, 8.79], [6.127, 2.892, 8.344], [3.434, 6.524, 5.955], [5.355, 4.751, 12.351], [3.928, 3.719, 7.291], [5.436, 10.142, 5.56], [4.317, 1.161, 7.509], [8.194, 6.815, 6.428], [3.628, 3.622, 5.702], [8.135, 2.38, 7.019], [4.715, 2.499, 15.087], [0.884, 2.815, 6.287], [3.536, 6.479, 7.564], [10.12, 1.434, 8.978], [1.424, 10.497, 6.366], [8.848, 4.271, 8.532], [2.868, 0.084, 5.629], [5.616, 8.594, 6.124], [6.885, 1.209, 13.673], [0.703, 9.109, 6.047], [5.714, 9.576, 12.136], [2.699, 3.522, 11.937], [4.766, 10.141, 9.801], [10.112, 3.799, 6.198], [3.981, 2.836, 9.706], [3.619, 5.923, 9.07], [1.507, 2.741, 7.803], [5.039, 5.828, 9.784], [9.536, 0.612, 11.419], [4.358, 10.145, 11.4], [2.337, 5.738, 9.908], [5.166, 9.235, 18.001], [6.429, 0.919, 19.946], [10.18, 0.606, 22.302], [8.432, 9.99, 22.015], [1.457, 5.939, 18.237], [6.68, 9.668, 23.827], [8.431, 7.266, 21.823], [8.428, 2.017, 21.816], [10.296, 10.032, 18.522], [9.386, 6.83, 14.933], [6.762, 6.146, 20.009], [4.929, 8.52, 23.404], [9.998, 5.994, 20.116], [8.488, 6.486, 17.822], [1.429, 8.522, 23.408], [1.428, 4.744, 22.018], [10.256, 8.504, 19.947], [4.929, 9.991, 22.012], [8.429, 3.268, 23.402], [4.521, 9.64, 15.282], [8.43, 4.741, 22.015], [8.474, 8.956, 18.264], [8.358, 2.522, 16.873], [3.18, 1.975, 23.771], [3.184, 7.226, 23.78], [7.049, 8.671, 15.923], [6.679, 5.855, 22.306], [2.867, 3.432, 19.585], [10.089, 4.96, 18.354], [1.474, 8.786, 18.11], [4.927, 4.743, 22.016], [6.676, 7.227, 23.775], [6.678, 1.976, 23.769], [3.302, 6.17, 20.147], [2.239, 1.879, 15.601], [4.926, 7.268, 21.82], [4.06, 1.606, 17.54], [4.927, 2.017, 21.816], [10.176, 1.974, 23.774], [1.429, 9.992, 22.015], [3.179, 0.606, 22.3], [1.426, 7.27, 21.825], [3.142, 0.824, 20.103], [8.429, 7.517, 19.783], [8.431, 8.52, 23.406], [8.827, 8.033, 16.356], [3.178, 9.668, 23.828], [1.426, 2.019, 21.818], [4.928, 3.268, 23.401], [10.181, 9.666, 23.831], [10.177, 7.224, 23.784], [1.554, 7.492, 19.663], [10.179, 5.858, 22.309], [3.339, 4.958, 18.466], [1.428, 3.27, 23.404], [6.681, 0.604, 22.3], [3.178, 5.858, 22.308], [6.746, 5.067, 18.091], [10.416, 0.669, 20.206], [7.893, 4.048, 13.87], [5.229, 4.13, 18.856], [5.258, 7.97, 16.175], [6.954, 10.335, 18.446], [5.031, 7.689, 19.724], [6.678, 4.416, 23.829], [0.267, 3.303, 18.885], [8.237, 3.844, 18.539], [0.182, 4.444, 13.139], [6.735, 1.069, 16.726], [10.178, 4.415, 23.831], [1.388, 1.979, 19.703], [3.177, 4.416, 23.831], [10.07, 9.532, 16.377], [0.758, 0.513, 15.4], [1.698, 5.336, 12.0], [3.281, 8.638, 19.854], [5.779, 4.419, 14.451], [9.764, 4.174, 16.408], [3.373, 4.095, 16.649], [9.543, 4.938, 14.6], [1.648, 9.668, 14.08], [9.508, 3.327, 10.876], [5.662, 0.718, 15.094], [8.337, 8.899, 12.07], [9.414, 1.775, 15.136], [4.757, 2.25, 19.663], [6.745, 8.729, 19.98], [3.144, 10.155, 18.286], [8.581, 2.153, 13.3], [8.772, 0.985, 18.083], [4.961, 6.62, 17.898], [5.434, 6.347, 15.156], [6.853, 3.951, 16.397]]}, "structure_after_r2SCAN": {"cell_angstrom": [10.5, 10.5, 29.0], "elements": "O Si O O O O Si O O O Si O O Si O O Si Si Si O O Si O O O Si Si O Si O O O Si O O Si Si O O Si O Si O Si O O O O Si Si O O Si O O Si O O Si O O O O O O O Si O O O Si O O O Hf O O O O O Hf O O Hf O O Hf O O O Hf O O O Hf O O O Hf O Hf O O O O O O O O O O O Hf O O Hf Hf Hf O O Hf O O Hf Hf Hf Hf Hf Hf Hf O O O Hf Hf Hf O O O O O O Hf O O Lu Lu O Lu O O Sn O O Sn O O Lu O Lu Lu O O O O", "tags": "010010001011001101110100101100110100100110001000000100100001011101101111112212221112112212212112212111222112122222112122222121222111111121111212111111111111111111111", "positions_angstrom": [[7.891, 5.193, 6.307], [9.319, 1.751, 10.271], [6.822, 0.282, 8.037], [1.609, 0.13, 7.988], [1.888, 1.503, 10.239], [0.536, 1.276, 5.866], [8.693, 3.921, 6.972], [8.406, 7.182, 8.009], [3.288, 9.136, 11.689], [0.491, 7.145, 7.901], [8.826, 4.682, 10.082], [7.789, 1.744, 9.839], [2.058, 3.404, 5.357], [9.74, 7.282, 8.947], [9.667, 6.076, 10.078], [6.658, 7.118, 11.632], [4.563, 2.6, 8.246], [2.101, 8.927, 12.848], [4.349, 3.256, 15.796], [7.336, 4.832, 10.664], [5.439, 8.671, 7.74], [9.855, 9.401, 11.264], [3.94, 5.146, 5.219], [1.858, 6.798, 5.628], [2.296, 7.395, 13.286], [4.308, 0.776, 5.917], [6.039, 5.732, 11.101], [0.686, 8.994, 11.986], [6.03, 9.64, 8.891], [7.02, 7.79, 5.834], [7.069, 8.92, 9.866], [4.106, 1.161, 11.762], [7.302, 1.797, 8.303], [9.851, 8.697, 9.762], [4.41, 7.724, 5.473], [0.564, 7.515, 6.305], [7.019, 8.667, 11.476], [9.622, 7.086, 5.677], [4.414, 2.258, 5.169], [3.16, 2.247, 11.008], [2.078, 1.554, 17.422], [1.221, 1.483, 8.79], [6.127, 2.892, 8.344], [3.434, 6.524, 5.955], [5.095, 5.18, 12.256], [3.928, 3.719, 7.291], [5.436, 10.142, 5.56], [4.317, 1.161, 7.509], [8.194, 6.815, 6.428], [3.628, 3.622, 5.702], [8.135, 2.38, 7.019], [5.521, 3.058, 14.623], [0.884, 2.815, 6.287], [3.536, 6.479, 7.564], [10.116, 1.525, 8.912], [1.424, 10.497, 6.366], [8.848, 4.271, 8.532], [2.868, 0.084, 5.629], [5.616, 8.594, 6.124], [7.787, 1.708, 13.316], [0.703, 9.109, 6.047], [5.888, 9.648, 12.108], [2.67, 3.368, 11.966], [4.798, 10.15, 9.788], [10.112, 3.799, 6.198], [3.976, 2.817, 9.704], [3.754, 6.065, 9.085], [1.507, 2.741, 7.803], [5.249, 5.997, 9.623], [9.748, 0.586, 11.288], [4.485, 10.139, 11.4], [2.632, 5.985, 10.15], [5.968, 9.998, 17.632], [7.208, 1.718, 19.535], [10.998, 1.38, 21.846], [9.251, 10.764, 21.559], [2.298, 6.662, 17.739], [7.499, 10.442, 23.371], [9.249, 8.04, 21.367], [9.246, 2.791, 21.36], [11.089, 10.761, 18.108], [9.883, 7.715, 14.41], [7.569, 6.935, 19.596], [5.748, 9.295, 22.948], [10.876, 6.759, 19.64], [9.285, 7.275, 17.383], [2.247, 9.296, 22.952], [2.247, 5.518, 21.562], [11.068, 9.263, 19.524], [5.747, 10.765, 21.557], [9.247, 4.042, 22.946], [5.161, 10.456, 15.029], [9.248, 5.516, 21.56], [9.257, 9.714, 17.857], [9.194, 3.294, 16.627], [3.999, 2.749, 23.315], [4.002, 8.001, 23.324], [7.758, 9.602, 15.505], [7.498, 6.629, 21.851], [3.605, 4.22, 18.996], [10.93, 5.724, 17.875], [2.271, 9.498, 17.665], [5.745, 5.517, 21.56], [7.494, 8.001, 23.319], [7.497, 2.75, 23.314], [4.129, 6.915, 19.651], [2.968, 2.882, 15.129], [5.744, 8.042, 21.364], [4.801, 2.365, 17.096], [5.745, 2.791, 21.36], [10.994, 2.748, 23.318], [2.247, 10.766, 21.559], [3.997, 1.38, 21.845], [2.244, 8.044, 21.369], [3.903, 1.61, 19.624], [9.248, 8.287, 19.358], [9.249, 9.294, 22.95], [9.52, 8.866, 15.936], [3.996, 10.442, 23.372], [2.244, 2.793, 21.362], [5.746, 4.042, 22.946], [10.999, 10.441, 23.375], [10.995, 7.999, 23.328], [2.354, 8.213, 19.216], [10.997, 6.632, 21.854], [4.189, 5.746, 17.96], [2.246, 4.044, 22.948], [7.499, 1.379, 21.844], [3.996, 6.632, 21.852], [7.573, 5.862, 17.758], [11.258, 1.436, 19.743], [8.383, 4.842, 13.536], [6.03, 4.921, 18.479], [6.002, 8.774, 15.798], [7.756, 11.105, 18.085], [5.832, 8.481, 19.312], [7.497, 5.19, 23.373], [0.994, 3.94, 18.156], [9.053, 4.665, 18.227], [0.624, 4.921, 12.868], [7.525, 1.876, 16.391], [10.997, 5.189, 23.376], [2.166, 2.763, 19.202], [3.996, 5.19, 23.375], [10.796, 10.31, 15.978], [1.58, 1.327, 15.13], [2.64, 5.46, 12.324], [4.065, 9.395, 19.435], [6.318, 5.157, 14.383], [10.428, 5.098, 15.96], [4.497, 4.879, 16.052], [10.027, 5.829, 14.185], [2.094, 10.194, 13.82], [9.505, 3.316, 10.866], [6.543, 1.347, 14.744], [8.501, 8.944, 12.03], [10.226, 2.561, 14.956], [5.529, 3.028, 19.22], [7.562, 9.507, 19.585], [3.94, 10.886, 17.848], [9.345, 3.016, 13.117], [9.546, 1.72, 17.78], [5.791, 7.394, 17.46], [6.171, 7.213, 14.701], [7.618, 4.712, 16.086]]}, "run_times": ["melt and quench of 2 cells with the learned potential PET-MAD, 64 runs (165 atoms): 3,863 to 7,156 s each on 4 vCPUs (AMD EPYC).", "r²SCAN relaxation, 128 runs (165 atoms): 141 to 1,082 s each on 16 vCPUs (AMD EPYC, Intel Xeon).", "HSE06 single point, 4 runs (165 atoms): 471 to 678 s each on 16 vCPUs (AMD EPYC)."]}